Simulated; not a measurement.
{"property": "hyperfine couplings of a paramagnetic defect, as ESR and ENDOR would see them", "host": "wurtzite GaN", "formula": "GaN", "defect": "Ru on a site of Ga", "symbol": "Ru_Ga", "charge": 2, "spin_S": "1/2", "method": "Every coupling is calculated by DFT, and not measured, in the plane-wave PAW program VASP 6.6.1 (a patched build), with the tensors as in Szász, Hornos, Marsman and Gali (Phys. Rev. B 88, 075202). Each is under its method's name: the screened hybrid HSE06; DD-PBE0, an unscreened hybrid with a share of 1/ε∞ = 0.184 of exact exchange (with ε∞ from r²SCAN in our DFT code); the meta-GGA r²SCAN; or the GGA PBEsol. With less exact exchange a trapped carrier tends to spread further. The cell has 156 sites, on r²SCAN's lattice from our DFT code, with the Γ point alone, a cutoff of 405 eV and the PAW files Ga_d_GW, N and Ru_sv_GW. The starting structure and the spin came from an earlier search over sites, shapes and spins, in r²SCAN and HSE06 in our DFT code. HSE06 relaxed it at that spin, aiming at forces under 0.05 eV/Å. Each method was then made self-consistent at that one structure and spin, from HSE06's orbitals. To show the one k-point's error, which is probably smaller in the hybrids, PBEsol was also run on a 2×2×2 Monkhorst–Pack mesh. The contact term includes VASP's perturbative term for the core's polarisation at N and Ru, which VASP finds with a GGA's potential in every method. It leaves out the frozen core's polarisation at Ga. The calculation is scalar-relativistic, with no spin–orbit coupling, and so has no g shift and no orbital term. It has no vibrations either. Nuclear spins, moments and abundances are from EasySpin's table, after Stone (IAEA INDC(NDS)-0658 and 0650).", "lab_check": "For transition-metal guests' own nuclei, the method missed its check against 28 measured couplings: HSE06's median error in a coupling's size was 39%, with 8 within 30%. DD-PBE0's was 39%, r²SCAN's 51% and PBEsol's 48%. Even the 16 d³ and d⁵ ions of V to Fe, which have little orbital moment, were all too small in size in HSE06, by 30 to 57%. The 5 d⁷ and d⁸ ions of Co, Ni and Cu, whose orbital term is left out, were all too large, by 15 to 216%. For nuclei other than transition-metal guests' own, the method passed its check against 73 measured couplings of 45 centres: HSE06's median error in a coupling's size was 7%, with 65 within 30%. DD-PBE0's was 7%, r²SCAN's 10% and PBEsol's 19%. HSE06's median error in 16 measured quadrupole couplings' sizes was 8%, and 58 of 71 centres had the point group of their source's model. Signs weren't checked, and many of the measured values were read from abstracts or from others' tables. Another 8 measured centres have no finished calculation.", "known_error": "In tests in HSE06 on a few centres, the largest coupling of the atom with the most spin changed by up to 7% in a cell twice as large (5 centres, in SiC, AlN, Si₃N₄ and HfO₂), by up to 3% with a higher cutoff and finer grids (9 centres), and by under 1% when relaxed further (10). In the first two of those tests, weaker couplings changed by up to 11% and 6%. All of those were at the Γ point. For five more centres in smaller cells of InGaZnO₄, In₂O₃ and ZnO, three of them at a mean-value point, the higher cutoff and finer grids changed none by over 4%. In narrower gaps the spin reaches further, and the errors are larger: for Se⁺ in Si, in PBEsol, 512 sites on a mesh changed the nearest Si's coupling by about 20%, and a weaker one by over a factor of two. Each PAW file was tested on a few small radicals or free ions, against all-electron X2C in PySCF in the same functional, with the coupling's operator by our own code. Each isotope below has VASP's error in a for the worst test with s-like spin, and for the worst with pure p or d spin, whose a comes from polarisation alone, where there was such a test. Those errors are percentages of the all-electron HSE06 value, and a positive one lies on the side away from zero. With p or d spin, much of r²SCAN's and PBEsol's difference from HSE06 in a is this error in the core's treatment, so b and the atoms' spins compare the functionals more fairly. The field gradients weren't tested in that way. Quadrupole couplings of B, Zn, Ga, Ge and In may be somewhat off. Searching 47 defects again, with three times the random moves, found a state that was over 0.1 eV lower at 5 of their 154 stable charges (3%), all in oxides.", "definitions": "Couplings are for H = S·A·I, with the state's whole spin S, and include the sign of the isotope's magnetic moment. The isotropic part a is the contact term. The axial part b is half of the dipolar principal value of largest size, so an axial tensor has a + 2b along its axis and a − b across it. At g = 2, 28.0 MHz splits a line by 1 mT. Vzz is the electric field gradient's principal value of largest size, and η is |Vxx − Vyy|/|Vzz|. In the methods other than HSE06, b and Vzz are from the principal values whose axes lie nearest to HSE06's. An atom's spin is the net spin, in electrons, of all the space that is nearer to it than to any other atom, so a vacancy's is shared among its neighbours. The parts by angular momentum are those within its PAW sphere, which misses much of a diffuse orbital and can take in some of a neighbour's. Places are in Å from the defect's middle. They and the axes are in the Cartesian frame of the primitive cell below. A small v is a vacancy.", "notes": ["Spin lies in the d shell of Ru. Except in high-spin d⁵ and octahedral d³, the missing orbital term can change its couplings by up to a factor of three, or even their sign.", "The quadrupole coupling of Ru may be somewhat off, through its PAW file."], "structure_in_HSE06": {"in_words": "One Ru lies on a 4-fold site of Ga, with 4 N at 1.88 to 1.93 Å.", "atoms_as_element_x_y_z_spin": ["Ru 0.00 0.00 0.00 0.65", "N 0.01 1.80 -0.54 0.06", "N -1.54 -0.94 -0.57 0.05", "N 1.55 -0.93 -0.58 0.05", "N 0.00 -0.02 1.93 0.06"]}, "spin_on_all_atoms_by_element": {"HSE06": {"Ga": 0.07, "N": 0.28, "Ru": 0.65}, "DD-PBE0": {"Ga": 0.07, "N": 0.3, "Ru": 0.63}, "r²SCAN": {"Ga": 0.07, "N": 0.32, "Ru": 0.6}, "PBEsol": {"Ga": 0.09, "N": 0.36, "Ru": 0.55}, "PBEsol on the mesh": {"Ga": 0.09, "N": 0.37, "Ru": 0.54}}, "isotopes": {"¹⁰¹Ru": {"I": "5/2", "γ/2π_MHz/T": -2.195, "Q_barn": 0.46, "natural_abundance_percent": 17.06, "tests_on_radicals": {"with pure d spin": {"all_electron_a_in_HSE06_MHz": 149, "VASP's_error_percent": {"HSE06": 1, "r²SCAN": 4, "PBEsol": 0}}}}, "⁶⁹Ga": {"I": "3/2", "γ/2π_MHz/T": 10.248, "Q_barn": 0.171, "natural_abundance_percent": 60.108, "tests_on_radicals": {"with s-like spin": {"all_electron_a_in_HSE06_MHz": 1783, "VASP's_error_percent": {"HSE06": -1, "r²SCAN": -3, "PBEsol": 0}}, "with pure p spin": {"all_electron_a_in_HSE06_MHz": -310, "VASP's_error_percent": {"HSE06": 22, "r²SCAN": 31, "PBEsol": 5}}, "VASP's_error_in_b_in_HSE06_percent": -2}}, "¹⁴N": {"I": "1", "γ/2π_MHz/T": 3.078, "Q_barn": 0.02044, "natural_abundance_percent": 99.632, "tests_on_radicals": {"with s-like spin": {"all_electron_a_in_HSE06_MHz": 127, "VASP's_error_percent": {"HSE06": 2, "r²SCAN": 13, "PBEsol": 5}}, "with pure p spin": {"all_electron_a_in_HSE06_MHz": 26.2, "VASP's_error_percent": {"HSE06": 6, "r²SCAN": 67, "PBEsol": 22}}, "VASP's_error_in_b_in_HSE06_percent": 3}}}, "about_the_shells": "No symmetry was imposed on the runs. The approximate point group has those of the crystal's operations that keep the nearby atoms within 0.07 Å (0.2 Å in a flexible network, if its bonds match), and the main spins and their couplings within 15%, in HSE06 or on a mesh if one was run. Spins and tensors are averaged over it, since the supercell and its k-point often have less symmetry than the defect. Where they split like nuclei by more than that, the group found is too low. A shell is the nuclei of one element that lie about as far from the defect's middle and whose principal values match within about 5% of the largest, by symmetry or by chance. Its values are their mean, and its place, neighbours and axis are those of one of them. Only the defect's own atoms, those with the most spin and the most strongly coupled are given, and none that lies nearly as close to the defect's image in the next cell. The values are for one frozen structure, whose spin can be gathered on fewer atoms than ESR finds. A real centre that hops or tunnels between like distortions shows their average, and one on another of the host's sites may differ.", "approximate_point_group": "Cs", "shells": [{"nucleus": "¹⁰¹Ru", "count": 1, "role": "the defect's own and the one with the most spin in HSE06", "place_Å": "0.00 0.00 0.00", "neighbours": "4 N at 1.88 to 1.93 Å", "spin_on_each_atom": {"HSE06": 0.651, "DD-PBE0": 0.628, "r²SCAN": 0.604, "PBEsol": 0.55, "PBEsol on the mesh": 0.544}, "spin_in_its_sphere_in_HSE06": {"s": 0.003, "p": -0.005, "d": 0.639, "f": -0.001}, "isotropic_a_MHz": {"HSE06": 53.4, "DD-PBE0": 51.3, "r²SCAN": 47.8, "PBEsol": 33.4, "PBEsol on the mesh": 32.8}, "core's_part_of_a_in_HSE06_MHz": 18.3, "axial_b_MHz": {"HSE06": -29.7, "DD-PBE0": -28.9, "r²SCAN": -25.9, "PBEsol": -24.1, "PBEsol on the mesh": -23.4}, "principal_values_in_HSE06_MHz": [86.8, 79.5, -6.04], "axis_of_b_in_HSE06": "0.00 0.80 0.60", "quadrupole_coupling_eQVzz/h_MHz": {"HSE06": 174, "DD-PBE0": 169, "r²SCAN": 158, "PBEsol": 138, "PBEsol on the mesh": 133}, "η_in_HSE06": 0.05}, {"nucleus": "⁶⁹Ga", "count": 1, "place_Å": "0.00 1.83 -2.61", "from_the_nearest_atom_with_the_most_spin_Å": 3.19, "neighbours": "4 N at 1.92 to 2.07 Å", "spin_on_each_atom": {"HSE06": 0.013, "DD-PBE0": 0.013, "r²SCAN": 0.014, "PBEsol": 0.014, "PBEsol on the mesh": 0.014}, "spin_in_its_sphere_in_HSE06": {"s": 0.002, "p": 0.011, "d": 0.002}, "isotropic_a_MHz": {"HSE06": 35.4, "DD-PBE0": 38.0, "r²SCAN": 46.4, "PBEsol": 50.3, "PBEsol on the mesh": 50.0}, "axial_b_MHz": {"HSE06": 7.53, "DD-PBE0": 7.76, "r²SCAN": 7.95, "PBEsol": 7.9, "PBEsol on the mesh": 7.85}, "principal_values_in_HSE06_MHz": [50.4, 28.0, 27.7], "axis_of_b_in_HSE06": "0.00 -0.05 1.00", "quadrupole_coupling_eQVzz/h_MHz": {"HSE06": 38.8, "DD-PBE0": 38.6, "r²SCAN": 37.5, "PBEsol": 36.7, "PBEsol on the mesh": 36.6}, "η_in_HSE06": 0.17}, {"nucleus": "⁶⁹Ga", "count": 2, "place_Å": "3.24 0.01 0.08", "from_the_nearest_atom_with_the_most_spin_Å": 3.24, "neighbours": "4 N at 1.92 to 2.05 Å", "spin_on_each_atom": {"HSE06": 0.011, "DD-PBE0": 0.011, "r²SCAN": 0.012, "PBEsol": 0.012, "PBEsol on the mesh": 0.012}, "spin_in_its_sphere_in_HSE06": {"s": 0.002, "p": 0.01, "d": 0.002}, "isotropic_a_MHz": {"HSE06": 29.7, "DD-PBE0": 31.3, "r²SCAN": 38.9, "PBEsol": 40.3, "PBEsol on the mesh": 42.9}, "axial_b_MHz": {"HSE06": 6.83, "DD-PBE0": 7.04, "r²SCAN": 7.26, "PBEsol": 7.2, "PBEsol on the mesh": 7.02}, "principal_values_in_HSE06_MHz": [43.3, 23.1, 22.6], "axis_of_b_in_HSE06": "0.82 0.44 0.35", "quadrupole_coupling_eQVzz/h_MHz": {"HSE06": 32.4, "DD-PBE0": 32.2, "r²SCAN": 31.2, "PBEsol": 30.8, "PBEsol on the mesh": 30.5}, "η_in_HSE06": 0.11}, {"nucleus": "⁶⁹Ga", "count": 1, "place_Å": "0.00 1.88 2.66", "from_the_nearest_atom_with_the_most_spin_Å": 3.26, "neighbours": "4 N at 1.93 to 2.03 Å", "spin_on_each_atom": {"HSE06": 0.008, "DD-PBE0": 0.008, "r²SCAN": 0.009, "PBEsol": 0.01, "PBEsol on the mesh": 0.01}, "spin_in_its_sphere_in_HSE06": {"s": 0.001, "p": 0.008, "d": 0.002}, "isotropic_a_MHz": {"HSE06": 9.6, "DD-PBE0": 11.0, "r²SCAN": 18.4, "PBEsol": 20.7, "PBEsol on the mesh": 21.6}, "axial_b_MHz": {"HSE06": 6.3, "DD-PBE0": 6.51, "r²SCAN": 6.57, "PBEsol": 6.68, "PBEsol on the mesh": 6.49}, "principal_values_in_HSE06_MHz": [22.2, 3.64, 2.96], "axis_of_b_in_HSE06": "0.00 0.95 0.32", "quadrupole_coupling_eQVzz/h_MHz": {"HSE06": 29.0, "DD-PBE0": 28.9, "r²SCAN": 28.1, "PBEsol": 27.8, "PBEsol on the mesh": 27.7}, "η_in_HSE06": 0.06}, {"nucleus": "⁶⁹Ga", "count": 2, "place_Å": "1.61 -0.94 -2.60", "from_the_nearest_atom_with_the_most_spin_Å": 3.2, "neighbours": "4 N at 1.92 to 2.03 Å", "spin_on_each_atom": {"HSE06": 0.003, "DD-PBE0": 0.003, "r²SCAN": 0.003, "PBEsol": 0.004, "PBEsol on the mesh": 0.004}, "spin_in_its_sphere_in_HSE06": {"p": 0.003, "d": 0.001}, "isotropic_a_MHz": {"HSE06": 6.8, "DD-PBE0": 7.29, "r²SCAN": 7.9, "PBEsol": 11.7, "PBEsol on the mesh": 11.3}, "axial_b_MHz": {"HSE06": 1.94, "DD-PBE0": 2.01, "r²SCAN": 2.0, "PBEsol": 2.32, "PBEsol on the mesh": 2.37}, "principal_values_in_HSE06_MHz": [10.7, 4.93, 4.8], "axis_of_b_in_HSE06": "-0.19 0.04 0.98", "quadrupole_coupling_eQVzz/h_MHz": {"HSE06": 27.8, "DD-PBE0": 27.5, "r²SCAN": 26.7, "PBEsol": 26.2, "PBEsol on the mesh": 26.2}, "η_in_HSE06": 0.23}, {"nucleus": "¹⁴N", "count": 1, "place_Å": "0.00 -0.02 1.93", "from_the_nearest_atom_with_the_most_spin_Å": 1.93, "neighbours": "1 Ru at 1.93 Å and 3 Ga at 2.02 to 2.03 Å", "spin_on_each_atom": {"HSE06": 0.057, "DD-PBE0": 0.06, "r²SCAN": 0.062, "PBEsol": 0.068, "PBEsol on the mesh": 0.067}, "spin_in_its_sphere_in_HSE06": {"s": 0.001, "p": 0.036}, "isotropic_a_MHz": {"HSE06": 0.59, "DD-PBE0": 0.51, "r²SCAN": 3.66, "PBEsol": 0.68, "PBEsol on the mesh": 0.66}, "core's_part_of_a_in_HSE06_MHz": -2.88, "axial_b_MHz": {"HSE06": 4.19, "DD-PBE0": 4.15, "r²SCAN": 4.14, "PBEsol": 3.62, "PBEsol on the mesh": 3.52}, "principal_values_in_HSE06_MHz": [8.96, -4.23, -2.97], "axis_of_b_in_HSE06": "0.00 1.00 -0.05", "quadrupole_coupling_eQVzz/h_MHz": {"HSE06": 1.71, "DD-PBE0": 1.63, "r²SCAN": 1.55, "PBEsol": 1.31, "PBEsol on the mesh": 1.32}, "η_in_HSE06": 0.7}, {"nucleus": "¹⁴N", "count": 1, "place_Å": "0.01 1.80 -0.54", "from_the_nearest_atom_with_the_most_spin_Å": 1.88, "neighbours": "1 Ru at 1.88 Å and 3 Ga at 2.02 to 2.07 Å", "spin_on_each_atom": {"HSE06": 0.06, "DD-PBE0": 0.062, "r²SCAN": 0.064, "PBEsol": 0.066, "PBEsol on the mesh": 0.066}, "spin_in_its_sphere_in_HSE06": {"s": 0.001, "p": 0.036}, "isotropic_a_MHz": {"HSE06": 0.45, "DD-PBE0": 0.33, "r²SCAN": 3.44, "PBEsol": 0.39, "PBEsol on the mesh": 0.39}, "core's_part_of_a_in_HSE06_MHz": -2.94, "axial_b_MHz": {"HSE06": 4.18, "DD-PBE0": 4.1, "r²SCAN": 3.99, "PBEsol": 3.44, "PBEsol on the mesh": 3.42}, "principal_values_in_HSE06_MHz": [8.82, -4.38, -3.09], "axis_of_b_in_HSE06": "0.00 0.28 0.96", "quadrupole_coupling_eQVzz/h_MHz": {"HSE06": 1.38, "DD-PBE0": 1.3, "r²SCAN": 1.22, "PBEsol": 0.97, "PBEsol on the mesh": 0.98}, "η_in_HSE06": 0.48}, {"nucleus": "⁶⁹Ga", "count": 2, "place_Å": "1.66 2.78 0.08", "from_the_nearest_atom_with_the_most_spin_Å": 3.24, "neighbours": "4 N at 1.92 to 2.02 Å", "spin_on_each_atom": {"HSE06": 0.003, "DD-PBE0": 0.003, "r²SCAN": 0.003, "PBEsol": 0.004, "PBEsol on the mesh": 0.004}, "spin_in_its_sphere_in_HSE06": {"p": 0.002, "d": 0.001}, "isotropic_a_MHz": {"PBEsol": 8.56, "PBEsol on the mesh": 6.32}, "axial_b_MHz": {"HSE06": 1.79, "DD-PBE0": 1.84, "r²SCAN": 1.87, "PBEsol": 2.07, "PBEsol on the mesh": 2.05}, "principal_values_in_HSE06_MHz": [8.11, 3.0, 2.48], "axis_of_b_in_HSE06": "0.88 0.45 0.13", "quadrupole_coupling_eQVzz/h_MHz": {"HSE06": 27.9, "DD-PBE0": 27.6, "r²SCAN": 26.6, "PBEsol": 26.3, "PBEsol on the mesh": 26.2}, "η_in_HSE06": 0.16}], "agreement_between_methods": {"about": "Each is against HSE06. The overlap is 1 − Σ|s − s′|/Σ(|s| + |s′|) over all atoms, and is 1 where their spins are the same. The counts and the mean are over the shells above that have a principal value of 5 MHz or more in HSE06, and the mean is of the changes' sizes, in the principal value whose axis lies nearest to that of HSE06's largest.", "DD-PBE0": {"overlap_of_the_atoms'_spins": 0.98, "shells_with_the_same_sign_of_a": "8 of 8", "same_strongest_shell": true, "mean_change_in_the_largest_principal_value_percent": 5}, "r²SCAN": {"overlap_of_the_atoms'_spins": 0.95, "shells_with_the_same_sign_of_a": "8 of 8", "same_strongest_shell": true, "mean_change_in_the_largest_principal_value_percent": 24}, "PBEsol": {"overlap_of_the_atoms'_spins": 0.9, "shells_with_the_same_sign_of_a": "8 of 8", "same_strongest_shell": false, "mean_change_in_the_largest_principal_value_percent": 35}}, "host_crystal": {"space_group": "P6_3mc", "primitive_cell_Å": ["3.1839 0.0000 0.0000", "-1.5920 2.7574 0.0000", "0.0000 0.0000 5.1846"], "supercell_matrix": [[3, -1, 1], [-2, -3, 2], [1, -2, -2]], "nearest_image_Å": 12.6}, "run_times": ["a rough start in PBEsol or PBEsol+U, an HSE06 relaxation, and the couplings in HSE06 and then in the three other methods, and in PBEsol on a mesh, in VASP (156 atoms): 8,828 s on 32 vCPUs (AMD EPYC)."]}